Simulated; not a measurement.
{"step": "Si3H8* + Cl* → SiH3SiH2SiH2* + HCl*", "covered_by": "Cl*, 12 in the cell, or 7.6 a nm²", "face": "MnP-type RhSi(011)", "about": "Part of a network of reactions for the thermal atomic layer deposition of RhSi on itself. The slab was cut from the crystal at rev-vdW-DF2's lattice (a = 5.570, b = 3.107, c = 6.393 Å), and is 7.0 Å thick, with its lowest 50% of atoms held and Si outermost. In rev-vdW-DF2 it had the lowest surface energy of 38 endings of 9 low-index faces that aren't polar, each in its smallest cell, at chemical potentials midway between those of the film's equilibria with its two neighbouring solids. In rev-vdW-DF2's tests of this slab with Cl, CO and an adatom, a finer k-mesh than the energies' moved an energy of adsorption by up to 0.02 eV (1.2%), and more held layers by 0.05 eV (3.8%), where the percentages are of those energies' mean size. The film is taken to be this form of the crystal, though it may grow in another, or be amorphous.", "method": "Plane-wave PAW DFT in our DFT code. rev-vdW-DF2 made the structures and vibrations, from starts that learned potentials proposed, and r²SCAN+rVV10, optB88-vdW and RPBE are single points on those structures. optB88-vdW is close kin to rev-vdW-DF2, so their agreement shows little. RPBE has no dispersion, so it binds large fragments too weakly, to the slab and to each other. A star marks what is adsorbed. Energies are electronic, with no zero-point energy unless they say so. PET-MAD ran with D3 dispersion. The slab is Rh48Si48, with its lowest 48 atoms held, in a cell of 1.58 nm² by 27.5 Å, with a dipole correction. Its k-mesh is 2×2 shifted for structures and 2×2 shifted for energies, which are extrapolated from a Gaussian smearing of 0.2 eV. Each energy had a search for lower electronic states. rev-vdW-DF2's also tested for a magnet, and the other methods have spin only where it found one. In a bond or a structure the slab's atoms are marked (s) and the layer's (l), and z is from the slab's highest atom under the layer alone. Atoms count as bonded within 1.22 times the sum of their covalent radii plus 0.1 Å, and hollows of different stacking aren't told apart. Wavenumbers are with the slab held still, so by the reduced mass the stretch of a bond to one of its atoms is too low, by up to about half where that atom is much the lighter. The layer is held still too, so the stretch of a heavy atom's bond to one of its light atoms can be several times too low. The layer's copies are spectators, and whatever the equation names is added to them. Every structure has that same count, which stay whole on the slab but are arranged anew, and its energy is taken against the layer alone, as its own search arranged it, which needn't be the lowest way. What is added can squeeze the spectators into the rest of a small cell, which can cost more than on a wide face at this coverage. Only a metal atom that is added, bare or in a complex, may bond to spectators, and not if one of its ligands is their like. Any other bond to one counts as another species, and so as another step. Whether such a layer would form, or last at a process's temperature, isn't tested here. Each reactant and product is at its lowest found, in a cell of its own with the whole layer. But Si3H8* was sought by landing the free molecule, so a lower form may lie behind a barrier. A path may pass through such a form, and the values still count from the given one.", "the_layer_alone_in_rev-vdW-DF2": {"copies_by_their_bonds": {"Cl to 1 Si": 8, "Cl to 2 Rh": 4}}, "search": "The learned potential PET-MAD began 18 scans and 40 guesses with the bonds half made, tried tops in 64 further arrangements of the spectators, and refined the lowest. DFT tried 2 of its lowest paths, and a lower one may exist. Moves between sites, of the spectators too, are taken to be faster than the step.", "known_errors": ["Against 15 barriers of small molecules on Ru, Rh, Ir and NiAl, derived from measurements (three are those of functionals that match molecular beams, one of them RPBE), the mean absolute error was 0.41 eV (46% of the mean size) in rev-vdW-DF2, 0.50 (55%) in r²SCAN+rVV10, 0.35 (39%) in optB88-vdW and 0.16 (18%) in RPBE. On average rev-vdW-DF2 put the 7 from the gas 0.56 eV (77%) too low, the 5 splittings on the surface 0.29 eV (31%) too low and the 3 recombinations 0.28 eV (22%) too high. In rev-vdW-DF2, 29 differences between them of over 0.2 eV (0.87 on average) were 58% off, and 86% had the right sign. So rev-vdW-DF2 missed our pass mark (0.2 eV and 25%, with differences under 50% off and 85% right in sign). RPBE met it. Trends between faces are barely tested. No measured case had a halogen, a precursor or a large ligand, or was on Mo or a silicide.", "That check is of clean faces. Among spectators only two values were checked, water's binding among O on Ru and CO's barrier to burning among O on Rh (with 0.44 of a layer, against the measured 0.5), and the mean absolute error was 0.18 eV (20% of the mean size) in rev-vdW-DF2, 0.33 (37%) in r²SCAN+rVV10, 0.18 (21%) in optB88-vdW and 0.27 (30%) in RPBE. These are too few for a pass.", "A lower arrangement may exist. A fragment that is no step's reactant has seldom had such a start.", "Of 161 random states and tops on covered faces, a search twice as long from another seed found one lower by over 0.1 eV for 29 (18%), by 1.12 eV at most, and only a higher one for 25. It found one for 1 of the 2 that had none.", "In 14 random cases with no spin in the narrower cells, VASP's r²SCAN+rVV10 gave the saddles' heights over their two ends within 0.008 eV of this program's on average (1.0% of their mean size), and 0.04 eV at worst."], "outcome": "The top is a saddle that was converged on DFT's forces, with a negative curvature along its mode. DFT relaxations from its two sides gave the structures before and after it. Those could stop at 0.05 eV/Å, so either may be a shelf and no true minimum.", "top_above_the_reactants_eV": {"covered": {"r²SCAN+rVV10": 1.03, "optB88-vdW": 1.22, "RPBE": 2.39}}, "rates": {"about": "By transition-state theory, at kT/h over the highest in free energy of the top and the two sides, with no tunnelling, diffusion or count of equivalent paths. Where two fragments meet, a constant is per site, and is to be multiplied by both coverages. The adsorbate's atoms vibrate harmonically on a rigid slab, with imaginary modes and those under 50 cm⁻¹ raised to that, which understates the entropy of what is loosely bound. They leave out the layer's own vibrations and the entropy of its arrangements. The products apart have no energy here, so no rise to them is counted.", "°C": [200, 300, 400], "forward": {"rev-vdW-DF2_zero_point_change_to_the_top_eV": -0.07, "rev-vdW-DF2_prefactor_over_the_top_at_300_°C_per_s": "4.1e+10", "log10_rate_constant_per_s": {"rev-vdW-DF2": [0.8, 2.5, 3.7], "r²SCAN+rVV10": [0.5, 2.2, 3.5], "optB88-vdW": [-1.6, 0.5, 2.0], "RPBE": [-14.1, -9.8, -6.8], "range": [14.9, 12.3, 10.5], "range_without_RPBE": [2.4, 2.0, 1.7]}}}, "in_rev-vdW-DF2": {"apart": {"Si3H8*": "it lies clear of the slab", "Cl*": "Cl to 1 Si"}, "along_the_path": {"before": {"eV_against_the_top_on_the_structures_mesh": -0.76, "parting_Si8–H9_Å": 1.57, "forming_H9–Cl12_Å": 3.28, "bonded": "H to 1 Rh; H to 1 Si; Cl to 2 Rh"}, "top": {"eV_against_the_top_on_the_structures_mesh": 0.0, "parting_Si8–H9_Å": 1.76, "forming_H9–Cl12_Å": 1.66, "bonded": "Si to 1 Rh; H to 1 Rh; Si to 1 Si; Cl to 1 Rh"}, "after": {"eV_against_the_top_on_the_structures_mesh": -0.56, "parting_Si8–H9_Å": 4.03, "forming_H9–Cl12_Å": 1.34, "bonded": "H to 1 Rh; Si to 1 Si; Cl to 1 Rh"}}, "at_the_top": {"bonds_to_the_slab_Å": {"Si5–Rh(s)": [2.91], "H7–Rh(s)": [1.82], "Si8–Si(s)": [2.58], "Cl12–Rh(s)": [2.48]}, "own_bonds_Å": {"Si1–H2": 1.49, "Si1–H3": 1.49, "Si1–H4": 1.49, "Si1–Si5": 2.37, "Si5–H6": 1.48, "Si5–H7": 1.58, "Si5–Si8": 2.35, "Si8–H9": 1.76, "Si8–H10": 1.49, "Si8–H11": 1.49, "H9–Cl12": 1.66}, "bader_charge_e": -0.02, "bader_charges_e": {"Si1": 2.07, "Si5": 1.2, "Si8": 1.46, "Cl12": -0.37}, "work_function_eV": {"the_layer_alone": 6.03, "with_it": 5.67}, "wavenumbers_cm-1": "700i 60 80 88 104 111 123 141 180 189 234 262 387 423 431 443 487 521 533 600 672 747 756 834 886 904 916 1068 1114 1608 2143 2152 2155 2176 2198 2243", "to_the_nearest_spectators_Å": ["H6–Cl(l) 2.56", "Si8–Cl(l) 3.24", "Cl12–Cl(l) 3.27"]}}, "notes": ["Si3H8* is bound differently on the clean face (Si to 1 Rh and 1 Si; H to 1 Rh (×2); H to 1 Si (×2); Si to 1 Rh), so the two faces' values are of unlike states.", "The clean face's top is no saddle."], "doubts": ["Some of these results are doubtful; see the notes after them."], "notes_on_the_results": {"doubts": ["In rev-vdW-DF2 1 of 5 starts of Si3H8* didn't stay as they were. The lowest of those became SiH3SiHSiH3* + H*, 0.03 eV above the given state, which may be short-lived.", "In rev-vdW-DF2 3 of 5 starts of Si3H8* on the clean face didn't stay as they were. The lowest of those became SiH3SiHSiH3* + H*, 0.37 eV below the given state, which may be short-lived.", "On PET-MAD 14 of 48 starts of Si3H8* on the clean face broke up, so it may split as it lands. Its state is only the lowest that stayed whole."]}, "run_times": ["a search for a fragment's layers with the learned potential PET-MAD (116 atoms): 2,883 s on 16 vCPUs (AMD EPYC).", "anneals by molecular dynamics, and relaxations with a learned potential, and not DFT (108 atoms): 26 s on one shared H100.", "relaxations with a learned potential, and not DFT (108 atoms): 1 s on one shared H100.", "rev-vdW-DF2 relaxation of a slab in our DFT code, 5 runs (108 atoms): 94 to 579 s each on 16 vCPUs (AMD EPYC, Intel Xeon).", "rev-vdW-DF2 single point on a slab in our DFT code, with a search for lower electronic states, 4 runs (108 to 120 atoms): 49 to 569 s each on 16 vCPUs (AMD EPYC, Intel Xeon).", "a search for a fragment's poses with the learned potential PET-MAD (107 atoms): 366 s on 16 vCPUs (AMD EPYC).", "a search for a step's saddles with the learned potential PET-MAD, 2 runs (108 to 120 atoms): 2,659 to 3,780 s each on 16 vCPUs (AMD EPYC, Intel Xeon).", "a search for a fragment's poses among spectators with the learned potential PET-MAD (119 atoms): 805 s on 16 vCPUs (Intel Xeon).", "rev-vdW-DF2 search for a saddle and its ends in our DFT code, with the learned potential PET-MAD choosing the steps (120 atoms): 2,728 s on 16 vCPUs (Intel Xeon).", "r²SCAN+rVV10 single point on a slab in our DFT code, with a search for lower electronic states, 2 runs (108 to 120 atoms): 192 to 279 s each on 16 vCPUs (AMD EPYC, Intel Xeon).", "optB88-vdW single point on a slab in our DFT code, with a search for lower electronic states, 2 runs (108 to 120 atoms): 38 to 66 s each on 16 vCPUs (AMD EPYC, Intel Xeon).", "RPBE single point on a slab in our DFT code, with a search for lower electronic states, 2 runs (108 to 120 atoms): 63 to 71 s each on 16 vCPUs (Intel Xeon).", "rev-vdW-DF2 force constants of an adsorbate by finite differences in our DFT code, 2 runs (120 atoms): 890 to 1,579 s each on 16 vCPUs (AMD EPYC, Intel Xeon)."]}